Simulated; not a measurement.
{"formula": "K2Co(SeO4)2·6H2O", "space_group": "P2_1/c", "property": "refractive index and optical absorption", "method": {"name": "r²SCAN+U by independent particles, moved to HSE06's gap, without excitons, local fields, phonons or spin–orbit coupling", "program": "dft", "known_error": "We have no test on magnets, and in our tests on 54 other crystals with direct gaps over 1.2 eV, it missed the refractive index measured below the gap by 3% on average."}, "notes": ["In a magnet one shift for all transitions is crude, and those within an ion's own shell, which colour many such crystals, are missing.", "The onsets share the error of HSE06's gap. In our tests on 44 magnetic insulators of 3d metals, HSE06 missed the measured gap, mostly an edge of absorption, by 0.7 eV on average, and was usually too wide.", "The remaining notes are on the crystal's structure and ground state.", "In our tests on oxides, the gap in r²SCAN with a U missed measured ones by 0.5 eV on average, and was about as often too wide as too narrow.", "r²SCAN+U can choose the wrong magnetic order, or give one to a crystal that really has none."], "caution": "The crystal's structure or ground state is in some doubt; see the notes after the results.", "values": {"refractive_index_at_long_wavelengths": 1.57, "electronic_permittivity": 2.45, "refractive_index_at_589_nm": 1.58, "refractive_index_at_589_nm_by_polarisation": {"along b": 1.58, "perpendicular to the bc plane": 1.58, "along c": 1.59}, "birefringence_at_long_wavelengths": 0.01, "birefringence_at_589_nm": 0.011, "abbe_number": 56, "onset_of_direct_absorption_at_1_per_μm_eV": 6.1, "onset_above_band_gap_eV": 1.44, "onset_of_direct_absorption_at_10_per_μm_eV": 6.94, "direct_absorption_at_589_nm_per_μm": 0, "efficiency_of_an_ideal_solar_cell_0.5_μm_thick_by_direct_absorption_percent": 0.0}, "measured": ["Measured: size of the birefringence 0.0222 (monoclinic Tutton's salt, single crystal, at 589 nm)."], "structure": {"cell": {"a": 6.29, "b": 12.26, "c": 9.173, "beta": 103.74}, "sites": [["K", "4e", 0.3378, 0.1636, 0.6373], ["Co", "2a", 0, 0, 0], ["H", "4e", 0.0047, 0.1891, 0.8578], ["H", "4e", 0.0742, 0.5995, 0.7648], ["H", "4e", 0.0996, 0.1195, 0.2542], ["H", "4e", 0.3186, 0.0813, 0.2148], ["H", "4e", 0.3342, 0.5571, 0.3952], ["H", "4e", 0.3383, 0.6387, 0.529], ["Se", "4e", 0.2785, 0.6336, 0.0856], ["O", "4e", 0.0355, 0.1144, 0.8297], ["O", "4e", 0.0346, 0.6736, 0.1034], ["O", "4e", 0.1699, 0.1082, 0.171], ["O", "4e", 0.2582, 0.5696, 0.9258], ["O", "4e", 0.2933, 0.565, 0.4917], ["O", "4e", 0.3916, 0.5508, 0.2241], ["O", "4e", 0.4419, 0.7399, 0.0932]], "relaxed_in": "r²SCAN+U (U = 2.3 eV on Co)", "starting_structure": "a calculated one from the Materials Project"}, "ground_state": {"method": "r²SCAN+U", "program": "dft", "energy_above_hull_meV_per_atom": 0, "magnetic_order": "ferromagnetic", "kind_of_order_is_decided_in_this_method": false}, "notes_on_the_results": {"notes": ["Every transition is moved up by 0.90 eV, which makes the least direct gap 4.68 eV, as in HSE06. That is also its band gap, to within 0.02 eV.", "The transition across r²SCAN+U's least direct gap, at Γ, is forbidden or nearly so: its Kane energy 2|p|²/m is under 0.01 eV. The first transition at that point whose mean Kane energy is 1 eV or more lies 2.09 eV higher.", "Direct absorption that is under 1 per μm, but can still matter in a thick piece, begins at the least direct gap of 4.68 eV.", "Some polarisation reaches 1 per μm at 6.08 eV, and at 6.46 eV all of them do, a spread of 0.38 eV. The first polarisation lies at 33° from a and the last at 24° from a, 58° apart. In between, the strongest absorption falls back to 1.2 per μm, at 6.22 eV.", "Up to 12 eV, the mean ε₂, smoothed by 0.1 eV, has peaks of 2.0 at 8.0 eV, 2.4 at 9.8 eV and 2.4 at 10.9 eV.", "The remaining notes are on the crystal's structure and ground state.", "The magnetic order is undecided, since the lowest states are too close to rank with confidence."]}, "run_times": {"this_property": ["HSE06 single point with band energies (62 atoms, 12 k-points, bands at 7 k-points, spin-polarised): 1.8 min on 32 vCPUs (AMD EPYC).", "r²SCAN+U single point with independent-particle optics (62 atoms, 63 k-points, 335 bands, k·p interpolation between the k-points, spin-polarised): 3.6 min on 16 vCPUs (AMD EPYC).", "r²SCAN+U single point with independent-particle optics (62 atoms, 63 k-points, 1 k-point for the optics, 107 empty bands, spin-polarised): 5.4 min on 16 vCPUs (AMD EPYC).", "Together these used 3.3 vCPU-hours."]}}